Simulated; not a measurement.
{"formula": "Pr2SbO5F", "space_group": "P2_1/c", "property": "Mössbauer parameters", "of": {"nucleus": "121Sb"}, "method": {"name": "r²SCAN", "program": "our DFT code", "known_error": "In our tests its isomer shifts missed 16 measured ones by 0.5 mm/s on average, and its quadrupole couplings missed 83 measured ones of various elements, three of them Sb's, by 10% in the median."}, "notes": ["The parameters are for atoms at rest. Velocities are for the γ ray of 37.13 keV. The coupling is eQVzz, for the ground level's tabulated quadrupole moment Q of −543 mb (Stone, IAEA, INDC(NDS)-0833, 2021).", "The isomer shift is against InSb, from the density at the nucleus by a straight line that is fitted to the measured shifts of 16 sites. In our tests that line put InSb itself at +0.47 mm/s, and not at zero. How well it ranks similar crystals hasn't been tested. Any hyperfine field from the 4f moments of Pr is left out.", "Spin–orbit coupling is left out, which can move the gradients at and beside Sb. In our tests it moved some heavy elements' by next to nothing, and Bi's in Bi₂Se₃ by over half.", "The remaining notes are on the crystal's structure and ground state.", "Pr is calculated as trivalent, with its 4f electrons held in the core, so their moment and levels are left out. Its PAW file is pslibrary's, regenerated with an added f projector that was set by agreement with VASP.", "Pr's filled 4f level can really lie above the anions' bands, and narrow the gap greatly.", "The gap in r²SCAN is usually too narrow, unless a real 4f level lies inside it.", "The ground state's values with spin–orbit coupling are our DFT code's without it, plus the changes that VASP finds in r²SCAN, since our DFT code can't add it with our PAW files that hold 4f electrons in the core."], "structure": {"cell": {"a": 7.041, "b": 6.637, "c": 11.98, "beta": 122.08}, "sites": [["Pr", "4e", 0.0302, 0.2194, 0.4116], ["Pr", "4e", 0.4106, 0.0909, 0.2856], ["Sb", "4e", 0.2891, 0.6465, 0.4278], ["O", "4e", 0.0126, 0.0688, 0.2129], ["O", "4e", 0.2295, 0.5479, 0.5622], ["O", "4e", 0.2719, 0.5809, 0.9793], ["O", "4e", 0.35, 0.7341, 0.292], ["O", "4e", 0.3772, 0.1504, 0.9264], ["F", "4e", 0.2206, 0.1163, 0.6441]], "relaxed_in": "r²SCAN", "starting_structure": "a calculated one from the Materials Project"}, "values": {"sites": {"Sb": {"isomer_shift_mm_per_s": 7.96, "quadrupole_coupling_mm_per_s": -2.99, "Vzz_1e21_V_per_m2": 6.81, "asymmetry": 0.12, "Vzz_axis": "at 57° to its shortest bond (to O)"}}}, "ground_state": {"method": "r²SCAN", "program": "our DFT code", "energy_above_hull_meV_per_atom": 0, "magnetic_order_without_4f_moments": "none"}, "notes_on_the_results": {"notes": ["By Löwdin's projections, Sb's valence shell holds 0.98 s and 1.80 p electrons, of which the p orbital along the axis of Vzz holds 0.59 electrons, and the two across it 0.60 each on average. These counts move charge from anions to cations, so they compare only between sites with like neighbours, and to about 0.03 electron. In our tests an imbalance of under 0.2 electron followed the gradient poorly. In a few test crystals an s electron was worth about −19 mm/s of shift, and a p electron +1.", "The remaining notes are on the crystal's structure and ground state.", "The crystal's relaxation began in space group P2_1 with 36 atoms in the primitive cell, and ended within 0.03 Å of the higher symmetry of space group P2_1/c."]}, "run_times": {"this_property": ["Our DFT code, r²SCAN single point with electric field gradients (36 atoms, 90 k-points): 46 s on 16 vCPUs (AMD EPYC).", "Our DFT code, r²SCAN single point (36 atoms, 90 k-points): 50 s on 16 vCPUs (AMD EPYC).", "Together these used 26 vCPU-minutes."]}}